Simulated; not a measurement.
{"formula": "BaAu2O4", "space_group": "I4_1/a", "property": "point defect", "of": {"defect": "Cl on O's site"}, "method": {"name": "HSE06 supercell at one k-point, with the atoms held where r²SCAN left them after a search in PBEsol, and corrected for its size", "program": "VASP 6.6.1, with our DFT code for the band gap and the permittivities, and pydefect 0.10.1 for the correction", "known_error": "Twenty donors' levels were 0.13 eV from measured ones on average, but the eight deeper than 0.1 eV were 0.3 off and the worst 1.2."}, "notes": ["Charges from +1 to −1 were calculated, in a supercell of 70 atoms whose images lie 10.3 Å apart. There, at one mean-value k-point, away from Γ, VASP relaxed twelve defect structures with PBEsol, and then, with r²SCAN, the best at each charge that the defect held. A relaxation stops, often at its first step in the second functional, once it is predicted to gain under 4 meV more in the first or 8 meV in the second, and that gain is counted. One that runs out of steps may have up to 50 meV left. The size correction (after Kumagai and Oba) uses a static permittivity of 9.5 to 11.4 by axis.", "Each charge's spin was chosen at a k-point that splits degenerate levels, and in PBEsol unless another came close there, so a higher one may be the true one. Only the nearest neighbours are listed, so longer bonds may be left out.", "The remaining notes are on the crystal's structure and ground state.", "In our tests on compounds of Rh, Ir, Pd, Pt or Au with oxygen or a halogen, the gap in r²SCAN was typically 30 to 50% narrower than HSE06's, which may itself be too wide."], "caution": "Some of these results are doubtful; see the notes after them.", "structure": {"origin_choice": 2, "cell": {"a": 6.472, "c": 10.27}, "sites": [["Ba", "4a", 0, 0.25, 0.125], ["Au", "8d", 0, 0, 0.5], ["O", "16f", 0.1491, 0.0153, 0.3291]], "relaxed_in": "r²SCAN", "starting_structure": "a measured one from the Crystallography Open Database"}, "values": {"host_band_gap_eV": 3.1, "stable_charges": null, "transition_levels": [{"charges": "+1/0", "above_valence_band_eV": 2.29, "below_conduction_band_eV": 0.81}, {"charges": "0/-1", "above_valence_band_eV": null, "below_conduction_band_eV": null}]}, "ground_state": {"method": "r²SCAN", "program": "our DFT code", "energy_above_hull_meV_per_atom": 0, "magnetic_order": "none"}, "notes_on_the_results": {"notes": ["VASP then ran HSE06 on three of the defect's structures and on the perfect cell, with the atoms held. Those are the states that were stable in r²SCAN or might become so, and the hybrid hasn't tested any other charge. The valence-band top is the perfect cell's highest level, moved by r²SCAN's step from its k-point to the true top, and the gap of 3.1 eV is HSE06's by our DFT code. These values leave out spin–orbit coupling, which narrows the ground state's gap by 0.09 eV.", "The study in r²SCAN has these doubts. At a charge of −1, but for the move of the conduction-band bottom to HSE06's, electrons are bound hardly more deeply than in the perfect crystal, if at all, and may lie on the host. So that charge isn't counted. Whether a charge more negative than 0 is stable isn't known, since that turns on an energy that this method can't give. The hybrid ran only on its structures, so a level beside a charge of −1 isn't settled here either.", "As the Fermi level rises through the gap, the defect's charge seems to go from +1 to 0, then −1. (+1/0) lies 2.29 eV above the valence-band top and 0.81 eV below the conduction-band bottom. (0/−1) isn't settled, and came out 2.46 eV above the valence-band top and 0.64 eV below the conduction-band bottom.", "Counting from the valence-band top, the study from r²SCAN's energies, in the same gap, has (+1/0) at 2.15 eV; (0/−1) at 2.60 eV. Not all of that study's levels are settled.", "At a charge of +1, it has 2 Au at 2.26 Å and 2 Ba at 2.96 to 3.03 Å, where O had 2 Au at 2.01 Å and 2 Ba at 2.77 Å. At a charge of 0, with one unpaired electron and 62% of the atoms' spin on two Au and one O, it has 2 Au at 2.26 to 2.29 Å and 2 Ba at 2.95 to 3.03 Å, where O had 2 Au at 2.01 Å and 2 Ba at 2.77 Å. At a charge of −1, with two unpaired electrons and 48% of the atoms' spin on two Au, it has 2 Au at 2.31 to 2.41 Å and 2 Ba at 2.86 to 2.96 Å, where O had 2 Au at 2.01 Å and 2 Ba at 2.77 Å.", "In r²SCAN another spin lay about as low at a charge of −1. The hybrid wasn't run with that spin, so such a charge may be more stable than it seems here.", "HSE06 often makes so wide a gap too narrow, by a few tenths of an eV or, in the widest, by over 2 eV, so levels may lie further from one edge or both than is given, and one just inside the true gap may be missed."]}, "run_times": {"this_property": ["Our DFT code, r²SCAN single point (14 atoms, 4×4×4 k-mesh): 10 s on 4 vCPUs (AMD EPYC).", "Our DFT code, HSE06 single point with band energies (14 atoms, 4×4×4 k-mesh, bands at 2 k-points): 59 s on 16 vCPUs (AMD EPYC).", "Our DFT code, r²SCAN single point with band energies (14 atoms, 5×5×5 k-mesh, bands at 4 k-points): 13 s on 4 vCPUs (AMD EPYC).", "Our DFT code, r²SCAN DFPT Γ-point phonons, permittivity and Born charges with their ground state (14 atoms, 75 k-points, further k-points of its own for the field's response): 1.7 min on 4 vCPUs (Intel Xeon Platinum 8375C).", "pydefect, finite-size charge corrections, 14 runs: 2 to 3 s each on 4 vCPUs (AMD EPYC), summing to 33 s.", "Its runs, timed or not, include those on the perfect crystal, and the semilocal search for the defect's structures."]}}